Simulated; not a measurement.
{"property": "XPS core-level shifts at a defect", "host": "crystalline InGaZnO₄, with Ga and Zn ordered in rows", "formula": "InGaZnO4", "space_group": "P2/m", "defect": "Zr on a site of Ga", "symbol": "Zr_Ga(+1)", "charge": 1, "series": ["Core-level shifts of the host's atoms around a guest on a site of Ga in crystalline InGaZnO₄, with Ga and Zn ordered in rows"], "method": "Every value is calculated by DFT, and not measured, in the plane-wave PAW program VASP 6.6.1. The cell has 168 sites, on a lattice from r²SCAN in our DFT code, with one mean-value k-point, a cutoff of 410 eV, a finer grid for the density than usual and the PAW files Ga_d_GW, In_d, O, Zn and Zr_sv. The start is the lowest state of this charge in an earlier search of many sites, shapes and spins, in r²SCAN and HSE06. Its relaxation is in the meta-GGA r²SCAN, as a closed shell. That state's bonds, charges and core levels are used to choose at most three atoms, within 5.5 Å of the defect. On that structure, r²SCAN, the screened hybrid HSE06 and the GGA PBEsol give each one's binding energy as the difference of two total energies (ΔSCF), without and with a whole core hole. Its electron leaves the cell, the valence electrons relax, and the atoms and the other core electrons are held. The hole has no spin, and there is no spin–orbit coupling. Such an energy holds a constant of the PAW file, so only its shift is given, from a reference in the same supercell. Our own code aligns each cell with the perfect one by its far atoms' core levels, and takes out the potential of a charged defect's images, as Kumagai and Oba's point charges (Phys. Rev. B 89, 195205) in the crystal's calculated static permittivity. Bader charges are from critic2, with the smooth valence density summed in the whole density's basins, so they can differ from all-electron ones. The warm-ups start from neutral atoms' density, which in a charged cell draws a harmless warning from VASP's mixer (BRMIX).", "definitions": "A positive shift is to a higher binding energy. It's that between two peaks of one sample, with one Fermi level, in the limit of few defects. A defect that moves the Fermi level also moves all the peaks together, which isn't counted. A charged defect's own potential is counted, with no screening by free carriers or by a nearby defect of the other sign. The initial-state part is from the Kohn–Sham core level in the ground state, and the screening part is the rest, which is negative where the electrons screen the hole better than at the reference. The final state is the one that an SCF with a closed shell reached, and there are no satellites, widths or intensities. Few atoms lie beside a dilute defect, so a shift doesn't show that its peak could be seen. A small v is a vacancy.", "lab_check": "This method missed its lab check, whose mark was a mean miss of 25%. On 36 shifts of a host's atom with one or two known bonds changed, r²SCAN's mean miss was 0.63 eV, or 56% of the measured shifts' mean size (59% in HSE06 and 52% in PBEsol). Of the 34 that were measured at 0.3 eV or more, it gave 33 the right sign and 1 almost no shift, but it gave the smaller shift of Si–H in silicon the wrong sign. All are lines of O, C, Si, Ge or As, so no metal's line was checked, and none was measured at a lone defect in a bulk crystal. They are of the same bond at a surface, at an interface or in a film, where its strain, screening and charge differ. Our shift was too large in 13 of the 14 where our defect was charged (mostly O–H), and too small in 15 of the 22 where it was neutral. On 6 shifts between two forms of a guest, mostly in heavily doped or implanted samples, r²SCAN's mean miss was 2.55 eV (89%), with every sign right. Most of that miss is from two shifts in SiO₂ between forms of opposite charge, which it made about 2.5 times too large.", "known_error": "In our tests in r²SCAN, a cell about twice as large moved 35 shifts at 16 charged defects by a mean 0.02 eV (1.5% of their mean size) and at most 0.08, and 12 shifts at 6 neutral ones by a mean 0.04 eV (6%) and at most 0.15, at a deep defect in silicon. A cutoff of 600 eV with harder PAW files for the light elements moved 20 shifts by a mean 0.01 eV (0.7%). Like atoms' core levels in the perfect cells differ by up to 0.04 eV, and mostly by under 0.01, so a shift of under 0.1 eV means little. Searching 47 defects again, with three times the random moves, found a state that was over 0.1 eV lower at 5 of their 154 stable charges (3%), all in oxides.", "notes": ["Zr's own line isn't given, as this defect is the reference for Zr's other forms in this crystal."], "lines": [{"line": "O 1s", "atom": "O4", "which": "the O whose bonds the defect changes most, or one of several such, which is on or near a site of its own, 2.0 Å from the nearest part of the defect", "neighbours_in_r²SCAN": "1 Ga at 1.90 Å, 1 Zr at 2.00 Å and 2 Zn at 2.00 to 2.44 Å", "Bader_charge_in_r²SCAN_e": -1.3, "against": "the line of O on the same kind of site in the perfect crystal", "shift_eV": {"r²SCAN": 0.47, "HSE06": 0.5, "PBEsol": 0.44}, "shift_from_the_mean_line_of_all_its_sites_eV": {"r²SCAN": 0.74, "HSE06": 0.77, "PBEsol": 0.7}, "agreement_between_methods": "The three methods agree on the sign. They span 0.06 eV, or 13% of their mean size.", "parts_in_r²SCAN_eV": {"initial_state": 0.52, "screening": -0.05}, "alignment_and_images_included_in_r²SCAN_eV": 0.34, "reference_sites_in_r²SCAN": [{"share": 0.25, "neighbours": "2 Ga at 1.88 to 2.15 Å and 2 Zn at 1.97 to 1.98 Å", "Bader_charge_e": -1.3, "shift_from_the_mean_eV": 0.07}, {"is_this_atom's": true, "share": 0.25, "neighbours": "2 Ga at 1.89 to 1.90 Å and 2 Zn at 1.99 to 2.34 Å", "Bader_charge_e": -1.3, "shift_from_the_mean_eV": 0.27}, {"share": 0.25, "neighbours": "1 Zn at 1.98 Å and 3 In at 2.15 to 2.17 Å", "Bader_charge_e": -1.28, "shift_from_the_mean_eV": -0.24}, {"share": 0.25, "neighbours": "1 Ga at 1.94 Å and 3 In at 2.21 to 2.23 Å", "Bader_charge_e": -1.3, "shift_from_the_mean_eV": -0.1}]}, {"line": "O 1s", "atom": "O6", "which": "of the O at and around the defect, the one with the largest initial-state shift, which is on or near a site of its own, 2.2 Å from the nearest part of the defect", "neighbours_in_r²SCAN": "1 Ga at 1.89 Å, 2 Zn at 2.03 to 2.04 Å and 1 Zr at 2.21 Å", "Bader_charge_in_r²SCAN_e": -1.34, "against": "the line of O on the same kind of site in the perfect crystal", "shift_eV": {"r²SCAN": 0.74, "HSE06": 0.79, "PBEsol": 0.67}, "shift_from_the_mean_line_of_all_its_sites_eV": {"r²SCAN": 0.81, "HSE06": 0.86, "PBEsol": 0.77}, "agreement_between_methods": "The three methods agree on the sign. They span 0.12 eV, or 16% of their mean size.", "parts_in_r²SCAN_eV": {"initial_state": 0.72, "screening": 0.02}, "alignment_and_images_included_in_r²SCAN_eV": 0.35, "reference_sites_in_r²SCAN": [{"is_this_atom's": true, "share": 0.25, "neighbours": "2 Ga at 1.88 to 2.15 Å and 2 Zn at 1.97 to 1.98 Å", "Bader_charge_e": -1.3, "shift_from_the_mean_eV": 0.07}, {"share": 0.25, "neighbours": "2 Ga at 1.89 to 1.90 Å and 2 Zn at 1.99 to 2.34 Å", "Bader_charge_e": -1.3, "shift_from_the_mean_eV": 0.27}, {"share": 0.25, "neighbours": "1 Zn at 1.98 Å and 3 In at 2.15 to 2.17 Å", "Bader_charge_e": -1.28, "shift_from_the_mean_eV": -0.24}, {"share": 0.25, "neighbours": "1 Ga at 1.94 Å and 3 In at 2.21 to 2.23 Å", "Bader_charge_e": -1.3, "shift_from_the_mean_eV": -0.1}]}, {"line": "Ga 2p", "atom": "Ga7", "which": "of the Ga at and around the defect, the one with the largest initial-state shift, which is on or near a site of its own, 3.2 Å from the nearest part of the defect", "neighbours_in_r²SCAN": "5 O at 1.87 to 2.43 Å", "Bader_charge_in_r²SCAN_e": 1.91, "against": "the line of Ga in the perfect crystal", "shift_eV": {"r²SCAN": 0.52, "HSE06": 0.54, "PBEsol": 0.5}, "agreement_between_methods": "The three methods agree on the sign. They span 0.04 eV, or 8% of their mean size.", "parts_in_r²SCAN_eV": {"initial_state": 0.53, "screening": -0.01}, "alignment_and_images_included_in_r²SCAN_eV": 0.34, "reference_sites_in_r²SCAN": [{"neighbours": "5 O at 1.88 to 2.15 Å", "Bader_charge_e": 1.93}]}], "structure_in_r²SCAN": {"shape": "One Zr lies on a 5-fold site of Ga, with 5 O at 1.95 to 2.21 Å.", "largest_force_eV_per_Å": 0.04, "triplet_above_the_closed_shell_at_this_structure_and_k_point_eV": 2.62, "nearest_and_most_shifted_atoms": {"columns": "atom, x, y and z (Å from the defect's middle), Bader charge (e), and initial-state shift (eV; Ga 2p, In 3d, O 1s and Zn 2p) from its own site in the perfect crystal, or for one of the defect's own atoms from its reference", "rows": ["Zr1 0.000 0.000 0.000 +2.57 –", "O2 1.684 0.971 -0.195 -1.29 +0.45", "O3 -1.699 1.038 -0.196 -1.30 +0.52", "O4 0.051 -1.990 -0.197 -1.30 +0.52", "O5 -0.012 -0.008 2.036 -1.33 +0.45", "O6 0.061 0.034 -2.205 -1.34 +0.72", "Ga7 1.660 0.955 -2.620 +1.91 +0.53", "Zn8 -0.014 -1.952 -2.634 +1.32 +0.52", "Zn9 -1.699 0.962 -2.639 +1.32 +0.52", "Ga10 1.698 -2.911 0.006 +1.93 +0.35", "Ga11 -1.674 2.926 0.008 +1.93 +0.35", "Zn12 1.689 2.922 0.104 +1.33 +0.38", "Zn13 3.376 0.002 0.107 +1.33 +0.39", "Zn14 -1.703 -2.918 0.077 +1.33 +0.41", "Zn15 -3.382 -0.013 0.078 +1.33 +0.41", "In16 -1.671 0.967 3.148 +1.95 +0.32"]}, "primitive_cell_Å": ["6.6346 0.0248 0.0275", "-1.6479 2.8543 0.0000", "1.6985 0.9806 8.6074"], "supercell_matrix": [[-2, -3, 1], [0, 3, -1], [-1, -3, -1]], "nearest_image_Å": 13.2}, "run_times": ["r²SCAN relaxation in VASP, with core levels and a triplet's single point (168 atoms): 2,100 s on 16 vCPUs (AMD EPYC).", "r²SCAN relaxation of the perfect cell in VASP, with core levels (168 atoms): 1,183 s on 16 vCPUs (AMD EPYC).", "r²SCAN single point in VASP, and its Bader charges in critic2, 2 runs (168 atoms): 760 to 1,273 s each on 16 vCPUs (AMD EPYC).", "r²SCAN single points without a core hole and with each, in VASP, from a semilocal warm-up, 3 runs (168 atoms): 829 to 2,516 s each on 16 vCPUs (AMD EPYC, Intel Xeon).", "HSE06 single point without a core hole, in VASP, from a semilocal warm-up, 2 runs (168 atoms): 3,369 to 3,777 s each on 16 vCPUs (AMD EPYC, Intel Xeon).", "HSE06 single point with a core hole, in VASP, from a semilocal warm-up, 8 runs (168 atoms): 2,587 to 4,671 s each on 16 vCPUs (AMD EPYC, Intel Xeon).", "PBEsol single points without a core hole and with each, in VASP, from a semilocal warm-up, 3 runs (168 atoms): 487 to 3,202 s each on 16 vCPUs (AMD EPYC).", "PBEsol single point without a core hole, in VASP, from a semilocal warm-up (168 atoms): 293 s on 16 vCPUs (AMD EPYC)."]}